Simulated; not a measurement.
{"formula": "Ni2FeO2(BO3)", "space_group": "Pbam", "property": "orbital make-up of the electronic states", "method": {"name": "r²SCAN+U (U = 2.4 eV on Ni and 2.5 eV on Fe), with Löwdin's projections of the states", "program": "our DFT code", "known_error": "In our tests on eleven compounds of Cr to Ni, VASP's U, which acts on other orbitals than our DFT code's, gave the d states 1 to 9 points more of the valence edge, in one made the lowest empty state another band's, and moved the d states' centre up by up to 0.4 eV and the anion's p down by up to 0.6 in the five where those were compared, while another choice of orbitals often changes a share by 10 to 60% of itself."}, "notes": ["Our DFT code projects the states on free atoms' orbitals, made orthogonal by Löwdin's method, and our own script averages over energy, so counts and shares are approximate.", "A shell's centre is the mean energy of the middle 80% of its filled states, over all its element's atoms, and its marks are the means around their 10% and 90% points. Its count includes its share of the bonds, so a formally empty shell has one too.", "What a shell has below the lowest energy that is counted, as in the 2s bands of N, O and F, is left out, so its count can be short.", "Energies are from the valence-band top, and states are counted down to −12 eV. A shell may have gaps between its marks, so its centre is a mean and needn't be a level. Weight in a distant band can pull a mark far out, and the centre too.", "The U lowers the filled states of the shell that it acts on and raises the empty ones, so these figures depend on its size.", "The shares of the highest filled and the lowest empty state are means over any states that are degenerate with them. Those within 0.3 eV can differ, since a flatter band nearby can outweigh that state.", "The rest of the states lies in shells that aren't named, such as most elements' outer s, or in no orbital, as between the atoms. Most metals' empty p shells aren't projected on, so their neighbours' counts and shares take in part of that weight.", "The remaining notes are on the crystal's structure and ground state.", "In our tests on oxides, the gap in r²SCAN with a U missed measured ones by 0.5 eV on average, and was about as often too wide as too narrow.", "r²SCAN+U can choose the wrong magnetic order, or give one to a crystal that really has none."], "values": {"filled_shells": {"Ni 3d": {"electrons_per_atom": 8.2, "centre_eV": -2.93, "lower_mark_eV": -5.7, "upper_mark_eV": -1.3}, "Fe 3d": {"electrons_per_atom": 5.6, "centre_eV": -6.16, "lower_mark_eV": -7.7, "upper_mark_eV": -2.3}, "B 2p": {"electrons_per_atom": 1.0, "centre_eV": -5.79, "lower_mark_eV": -7.4, "upper_mark_eV": -2.9}, "O 2p": {"electrons_per_atom": 5.1, "centre_eV": -3.88, "lower_mark_eV": -7.2, "upper_mark_eV": -1.1}}, "shares_within_0.3_eV_of_the_valence_band_top_percent": {"O 2p": 67, "Ni 3d": 21, "Fe 3d": 10, "the rest": 2}, "shares_within_0.3_eV_of_the_conduction_band_bottom_percent": {"Fe 3d": 93, "O 2p": 4, "Ni 3d": 1, "the rest": 2}, "shares_of_the_highest_filled_state_percent": {"O 2p": 70, "Fe 3d": 15, "Ni 3d": 14, "the rest": 1}, "shares_of_the_lowest_empty_state_percent": {"Fe 3d": 91, "O 2p": 4, "Ni 3d": 1, "the rest": 4}, "other_spins_edge_below_the_valence_band_top_eV": 0.08, "other_spins_edge_above_the_conduction_band_bottom_eV": 1.49, "top_and_bottom_have_opposite_spins": true}, "structure": {"cell": {"a": 9.234, "b": 12.253, "c": 3.001}, "sites": [["Ni", "2a", 0, 0, 0], ["Ni", "2d", 0, 0.5, 0.5], ["Ni", "4g", -0.0004, 0.2827, 0], ["Fe", "4h", 0.2385, 0.8857, 0.5], ["B", "4h", 0.2264, 0.14, 0.5], ["O", "4g", 0.1063, 0.8558, 0], ["O", "4g", 0.1168, 0.4235, 0], ["O", "4h", 0.1247, 0.641, 0.5], ["O", "4h", 0.1513, 0.2376, 0.5], ["O", "4h", 0.1502, 0.0426, 0.5]], "relaxed_in": "r²SCAN+U (U = 2.4 eV on Ni and 2.5 eV on Fe)", "starting_structure": "a measured one from the Crystallography Open Database"}, "ground_state": {"method": "r²SCAN+U", "program": "our DFT code", "energy_above_hull_meV_per_atom": 0, "magnetic_order": "ferrimagnetic"}, "run_times": {"this_property": ["Our DFT code, r²SCAN+U single point with density of states (36 atoms, 72 k-points, 540-point k-mesh for the density of states, spin-polarised): 2.1 min on 16 vCPUs (AMD EPYC)."]}}